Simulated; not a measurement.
{"formula": "CaNb4O11", "space_group": "P6_322", "property": "lattice thermal conductivity", "of": {"temperature_K": 300}, "method": {"name": "the phonons' Boltzmann equation with three-phonon, four-phonon and isotope scattering, and wave-like tunnelling between branches, on forces from r²SCAN", "program": "The DFT code, phono3py 4.13 and FourPhonon 1.3, with our own scripts for the force constants", "known_error": "In our test of r²SCAN near 300 K on 7 crystals with such strongly damped phonons, it was typically a factor of 1.4 from the measured value, and mostly too low."}, "notes": ["The crystal is taken as perfectly ordered, and any mixing of its elements on one kind of site, as in a solid solution, would usually lower the conductivity, and greatly if their masses differ widely.", "The conductivity is a mean over directions, for the perfect lattice as it is at 0 K, whether or not that survives to this temperature.", "The force constants were fitted to the forces in 46 randomly displaced supercells, with Born charges found by perturbation theory with r²SCAN.", "The strongest bonds set the cubic forces' share, which says little of a loosely held atom.", "The carriers' medians are weighted by the heat that each mode carries, and that of the free path needn't be the product of the other two. These medians follow whichever modes still carry the heat, so more scattering can raise them.", "Branches are counted from the lowest at each wavevector.", "The phonons' mesh has 147 wavevectors, and a listed mode's share of the heat is that of all its equivalent wavevectors together. The modes nearest Γ also stand for the longer waves that the mesh misses, so their shares, and those of the lowest frequencies, depend on the mesh. The four-phonon rates are sampled at random, so the lifetime and share of a mode that is scattered mostly that way can be far off.", "Tunnelling between branches is in the conductivity, and is left out of the shares of the heat and of the medians.", "The grains' walls are taken to scatter every phonon. The values by axis within one grain have the bulk crystal's tunnelling.", "An element's sites are numbered in the order in which the structure lists them.", "Wavevectors q are in the reciprocal axes of the conventional cell.", "The remaining notes are on the crystal's structure and ground state.", "In a wide-gap oxide of Ti, V, Nb, Ta, Mo or W, the gap in r²SCAN is typically 0 to 15% below the measured edge of absorption, by our tests."], "caution": "Some of these results are doubtful; see the notes after them.", "structure": {"cell": {"a": 6.235, "c": 12.281}, "sites": [["Ca", "2c", "1/3", "2/3", 0.25], ["Nb", "2d", "1/3", "2/3", 0.75], ["Nb", "6g", 0.6426, 0, 0], ["O", "4f", "1/3", "2/3", 0.0345], ["O", "6g", 0.2436, 0, 0], ["O", "12i", 0.0546, 0.4368, 0.6553]], "relaxed_in": "r²SCAN", "starting_structure": "a guess, made by putting other elements into another crystal's structure, and relaxing or resizing it with learned potentials"}, "values": {"conductivity_W_per_m_K": 1.9, "conductivity_by_axis_W_per_m_K": {"a": 1.6, "b": 1.6, "c": 2.4}, "isotopically_pure_conductivity_W_per_m_K": 1.9, "conductivity_in_100_nm_grains_W_per_m_K": 1.8, "conductivity_by_axis_within_one_100_nm_grain_W_per_m_K": {"a": 1.5, "b": 1.5, "c": 2.2}, "frequency_below_which_heat_is_carried_in_100_nm_grains_cm-1": {"50%": 76, "90%": 313}, "percent_of_heat_by_the_lowest_three_branches_in_100_nm_grains": 42, "lattice_thermal_diffusivity_mm2_per_s": 0.78, "isochoric_heat_capacity_MJ_per_m3_K": 2.43, "heat_carriers": {"median_free_path_nm": 4.6, "median_speed_km_per_s": 3.3, "median_lifetime_ps": 1.6, "percent_of_heat_capacity_that_carries_half_the_heat": 0.81}, "frequency_below_which_heat_is_carried_cm-1": {"50%": 75, "90%": 290}, "percent_of_heat_by_frequency_cm-1": {"0 to 50": 28, "50 to 100": 43, "100 to 150": 8, "150 to 200": 5, "200 to 250": 3, "250 to 300": 3, "300 to 350": 2, "350 to 400": 1, "400 to 450": 1, "over 450": 5}, "percent_of_heat_by_branch": {"1": 12, "2": 24, "3": 10, "4": 6, "5": 16, "6": 3, "7 to 96": 29}, "modes_that_carry_the_most_heat": [{"branch": 2, "at": "q = (1/7, 0, 0)", "equivalent_wavevectors": 6, "frequency_cm-1": 36, "speed_km_per_s": 3.8, "lifetime_ps": 11, "percent_of_heat": 12.4}, {"branch": 5, "at": "q = (0, 0, 1/3)", "equivalent_wavevectors": 2, "frequency_cm-1": 76, "speed_km_per_s": 7.7, "lifetime_ps": 5.0, "percent_of_heat": 9.7}, {"branch": 3, "at": "q = (1/7, 0, 0)", "equivalent_wavevectors": 6, "frequency_cm-1": 57, "speed_km_per_s": 5.4, "lifetime_ps": 3.0, "percent_of_heat": 6.7}, {"branch": 2, "at": "q = (0, 0, 1/3)", "equivalent_wavevectors": 2, "frequency_cm-1": 39, "speed_km_per_s": 4.1, "lifetime_ps": 8.7, "percent_of_heat": 4.8}, {"branch": 1, "at": "q = (0, 0, 1/3)", "equivalent_wavevectors": 2, "frequency_cm-1": 34, "speed_km_per_s": 3.4, "lifetime_ps": 8.6, "percent_of_heat": 3.2}, {"branch": 1, "at": "q = (1/7, 0, 0)", "equivalent_wavevectors": 6, "frequency_cm-1": 24, "speed_km_per_s": 3.5, "lifetime_ps": 3.1, "percent_of_heat": 2.9}, {"branch": 2, "at": "q = (1/7, 0, 1/3)", "equivalent_wavevectors": 12, "frequency_cm-1": 50, "speed_km_per_s": 3.1, "lifetime_ps": 2.0, "percent_of_heat": 2.8}, {"branch": 5, "at": "q = (1/7, 0, 1/3)", "equivalent_wavevectors": 12, "frequency_cm-1": 88, "speed_km_per_s": 3.5, "lifetime_ps": 1.3, "percent_of_heat": 2.4}], "heat_capacity_weighted_anharmonic_linewidth_percent_of_frequency": 6.0, "cubic_forces_at_classical_thermal_displacements_percent_of_harmonic": 13, "four_phonon_percent_of_heat_carrying_phonons_scattering": 17, "tunnelling_percent_of_conductivity": 53}, "ground_state": {"method": "r²SCAN", "program": "dft", "energy_above_hull_meV_per_atom": 2, "magnetic_order": "none"}, "notes_on_the_results": {"notes": ["The conductivity would be 14% higher without four-phonon scattering, and unchanged in the relaxation-time approximation.", "Our own correction for the longest sound waves, which phono3py's mesh samples poorly, gives 9% of the conductivity.", "Tunnelling isn't calculated again for the mean values without four-phonon scattering, with one isotope of each element and in grains, but is held at 1.0 W/(m K).", "By the fitted force constants, the lowest optical mode at Γ is 76 cm⁻¹, moving the atoms mostly perpendicular to c, with 79% of its kinetic energy on Nb (75% on Nb2) and 20% on O; and the lowest mode of the waves that double the cell, at A, is 48 cm⁻¹, moving the atoms mostly perpendicular to c, with 66% of its kinetic energy on Nb (55% on Nb2 and 11% on Nb1) and 27% on O (14% on O3).", "At 300 K its phonons are strongly damped. Heat then also shifts their frequencies, which is left out, and can change the value by a third or more.", "A separate calculation of its harmonic spectrum, by frozen waves, found no imaginary mode at its own wavevectors."]}, "run_times": {"this_property": ["Drawing of randomly displaced supercells: 3 s on 4 vCPUs (Intel Xeon).", "r²SCAN single point, 44 runs: from 13 s (96 atoms, 4 k-points) to 53 s (160 atoms, 6 k-points) on 16 vCPUs, summing to 15 min.", "r²SCAN single point, 6 runs: from 25 s to 28 s (both of those: 96 atoms, 2 k-points) on 4 vCPUs (AMD EPYC), summing to 2.7 min.", "r²SCAN DFPT permittivity and Born charges with their ground state (32 atoms, 32 k-points, further k-points of its own for the field's response): 25 s on 16 vCPUs (AMD EPYC).", "phono3py and FourPhonon, phonon Boltzmann transport with three-phonon scattering and randomly sampled four-phonon processes, after a fit of force constants to given forces (32 atoms, 147 three-phonon q-points): 5.1 min on 16 vCPUs (Intel Xeon).", "Together these used 5.7 vCPU-hours."]}}